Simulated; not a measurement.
{"formula": "Ba2Mn2Bi2O", "space_group": "P6_3/mmc", "property": "orbital make-up of the electronic states", "method": {"name": "r²SCAN+rVV10, with Löwdin's projections of the states", "program": "our DFT code", "known_error": "In our tests on 61 crystals, our DFT code and VASP agreed within 0.05 eV on a centre and 1 point on a share nine times in ten, but another choice of orbitals often changes a share by 10 to 60% of itself, and typically moves a centre by 0.1 eV, or by 0.3 for an early metal's d and 0.7 for a metal's p."}, "notes": ["Our DFT code projects the states on free atoms' orbitals, made orthogonal by Löwdin's method, and our own script averages over energy, so counts and shares are approximate.", "A shell's centre is the mean energy of the middle 80% of its filled states, over all its element's atoms, and its marks are the means around their 10% and 90% points. Its count includes its share of the bonds, so a formally empty shell has one too.", "What a shell has below the lowest energy that is counted, as in the 2s bands of N, O and F, is left out, so its count can be short.", "Energies are from the valence-band top, and states are counted down to −12 eV, or −17 for Ba 5p and Bi 6s. A shell may have gaps between its marks, so its centre is a mean and needn't be a level. Weight in a distant band can pull a mark far out, and the centre too.", "The shares of the highest filled and the lowest empty state are means over any states that are degenerate with them. Those within 0.3 eV can differ, since a flatter band nearby can outweigh that state.", "The rest of the states lies in shells that aren't named, such as most elements' outer s, or in no orbital, as between the atoms. Most metals' empty p shells aren't projected on, so their neighbours' counts and shares take in part of that weight.", "The empty d shell of Ba is projected on for the shares, and not for the counts.", "The d shell of Ba is wide enough to take in part of the neighbours' states, so its weight in the filled states can be too high.", "These states are calculated without spin–orbit coupling, which would split Ba 5p and Bi 6p.", "The remaining notes are on the crystal's structure and ground state.", "Without spin–orbit coupling, the gap in r²SCAN+rVV10 of a compound of Pb, Bi or Po can be far wider than the real one, as it is in PbTe and Bi₂Te₃.", "With spin–orbit coupling a gap in r²SCAN+rVV10 is usually too narrow, so it needn't be nearer the real one than the gap without.", "r²SCAN+rVV10 can choose the wrong magnetic order, or give one to a crystal that really has none."], "caution": "The crystal's structure or ground state is in some doubt; see the notes after the results.", "values": {"filled_shells": {"Ba 5p": {"electrons_per_atom": 6.0, "centre_eV": -13.22, "lower_mark_eV": -13.5, "upper_mark_eV": -12.5}, "Mn 3d": {"electrons_per_atom": 5.4, "centre_eV": -3.0, "lower_mark_eV": -4.5, "upper_mark_eV": -1.2}, "Bi 6s": {"electrons_per_atom": 1.8, "centre_eV": -10.1, "lower_mark_eV": -10.6, "upper_mark_eV": -9.2}, "Bi 6p": {"electrons_per_atom": 4.6, "centre_eV": -1.5, "lower_mark_eV": -3.3, "upper_mark_eV": -0.5}, "O 2p": {"electrons_per_atom": 5.2, "centre_eV": -4.04, "lower_mark_eV": -5.7, "upper_mark_eV": -1.8}}, "shares_within_0.3_eV_of_the_valence_band_top_percent": {"Bi 6p": 60, "Mn 3d": 21, "Ba 5d": 10, "O 2p": 3, "the rest": 4}, "shares_within_0.3_eV_of_the_conduction_band_bottom_percent": {"Ba 5d": 47, "Mn 3d": 35, "Bi 6p": 4, "the rest": 13}, "shares_of_the_highest_filled_state_percent": {"Bi 6p": 62, "Mn 3d": 27, "Ba 5d": 6, "O 2p": 1, "the rest": 4}, "shares_of_the_lowest_empty_state_percent": {"Ba 5d": 52, "Mn 3d": 29, "Bi 6p": 4, "Bi 6s": 1, "the rest": 15}}, "structure": {"cell": {"a": 4.787, "c": 19.991}, "sites": [["Ba", "2a", 0, 0, 0], ["Ba", "2b", 0, 0, 0.25], ["Mn", "4f", "1/3", "2/3", 0.1522], ["Bi", "4f", "1/3", "2/3", 0.6137], ["O", "2c", "1/3", "2/3", 0.25]], "relaxed_in": "r²SCAN+rVV10", "starting_structure": "a measured one from the Crystallography Open Database"}, "ground_state": {"method": "r²SCAN+rVV10", "program": "our DFT code", "energy_above_hull_meV_per_atom": 0, "magnetic_order": "antiferromagnetic"}, "notes_on_the_results": {"notes": ["The highest energy at which Ba 5p holds most of the states is −12.63 eV, and the next band begins 2.00 eV above that.", "The remaining notes are on the crystal's structure and ground state.", "In its magnetic order, a distortion strains the crystal by up to 0.4% and shifts atoms by up to 0.02 Å, which is averaged out in the structure that is given.", "The ground state's band edges weren't searched for again with spin–orbit coupling, so its gap with that may be too wide."]}, "run_times": {"this_property": ["Our DFT code, r²SCAN+rVV10 single point with density of states, 2 runs (28 atoms, 72 k-points, 252-point k-mesh for the density of states, spin-polarised): 2.4 to 2.8 min each on 16 vCPUs (AMD EPYC).", "Of these, the runs added for the analysis of the shells (methods run: r²SCAN+rVV10) used 38 vCPU-minutes.", "Of these, the runs added for the analysis of the band edges (methods run: r²SCAN+rVV10) used 45 vCPU-minutes.", "A calculation may also rest on runs that weren't added for it."]}}